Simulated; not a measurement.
{"formula": "Ag2Ga2SeS3", "space_group": "C2", "property": "point defect", "of": {"defect": "N on S's site", "site": ["S", "2b", 0, 0.2732, 0.5]}, "method": {"name": "r²SCAN supercell at one k-point, searched from several starting structures in PBEsol, corrected for its size, and set against HSE06's band edges", "program": "VASP 6.6.1, with our DFT code for the band edges and the permittivity, and pydefect 0.10.1 for the correction", "known_error": "Twenty-four acceptors' levels were 0.26 eV from measured ones on average, and mostly too deep; formation energies were 0.5 eV off for Schottky and Frenkel pairs, nearly all in halides, and a like calculation of neutral oxygen vacancies was 0.8 eV off."}, "notes": ["Charges from +1 to −1 were calculated, in a supercell of 48 atoms whose images lie 10.6 Å apart. There, at one mean-value k-point, away from Γ, VASP relaxed nine defect structures with PBEsol, and then, with r²SCAN, the best at each charge that the defect held. A relaxation stops, often at its first step in the second functional, once it is predicted to gain under 4 meV more in the first or 8 meV in the second, and that gain is counted. One that runs out of steps may have up to 50 meV left. The size correction (after Kumagai and Oba) uses a static permittivity of 9.4 to 9.6 by axis. Of two sites it is on the one that is lowest at a charge of −1, by 0.04 eV in PBEsol. Its other charges were started only there, and on another site its levels may differ.", "N₂ is taken as no richer than at 1000 K and 1 bar, and all else is at 0 K.", "Only the nearest neighbours are listed, so longer bonds may be left out.", "The remaining notes are on the crystal's structure and ground state.", "r²SCAN puts Cu's and Ag's filled d levels too high, so such a compound's gap is typically 0.6 to 1.1 eV too narrow, and can close."], "caution": "Some of these results are doubtful; see the notes after them.", "structure": {"cell": {"a": 11.988, "b": 5.763, "c": 5.877, "beta": 118.54}, "sites": [["Ag", "4c", 0.135, 0, 0.871], ["Ga", "4c", 0.126, 0.4825, 0.3803], ["Se", "2a", 0, 0.7101, 0], ["S", "2b", 0, 0.2732, 0.5], ["S", "4c", 0.249, 0.2322, 0.2919]], "relaxed_in": "r²SCAN", "starting_structure": "a calculated one from the Materials Project"}, "values": {"host_band_gap_eV": 2.03, "stable_charges": [0, -1], "further_charges_may_be_stable": true, "transition_levels": [{"charges": "0/-1", "above_valence_band_eV": null, "below_conduction_band_eV": null}], "formation_energy_with_fermi_level_at_valence_band_top_eV": {"0": null, "-1": 3.42}, "formation_energy_with_fermi_level_in_mid_gap_eV": 2.41, "growth_for_these_energies": {"favours_the_defect": "most", "chemical_potentials_from_elements_at_0_K_eV": {"N": -1.03, "S": -0.96}, "in_equilibrium_with": ["elemental Ag", "N₂ gas at 1000 K and 1 bar", "solid AgGaS₂ from the Materials Project", "solid GaSe from the Materials Project"]}, "unpaired_electrons": {"0": 1, "-1": 0}}, "ground_state": {"method": "r²SCAN", "program": "our DFT code", "energy_above_hull_meV_per_atom": 3, "magnetic_order": "none"}, "notes_on_the_results": {"notes": ["Aligned by the mean electrostatic potential, HSE06's valence-band top lies 0.45 eV below r²SCAN's, and its conduction-band bottom 0.21 eV above r²SCAN's, whose gap is 1.36 eV with the supercell's settings. Unless it is said below, a deep level stays put while those edges move, so its depth changes by that edge's shift.", "It isn't clear whether one of its orbitals shifts with a band edge from r²SCAN to HSE06, which leaves its acceptor level (between 0.18 and 0.63 eV above the valence-band top) unsettled.", "At a charge of −1, it has 2 Ga at 1.87 Å and 2 Ag at 2.24 Å, where S had 2 Ga at 2.29 Å and 2 Ag at 2.55 Å. At a charge of 0, with one unpaired electron and 54% of the atoms' spin on one N and two Ag, it has 2 Ga at 1.90 Å and 2 Ag at 2.23 Å, where S had 2 Ga at 2.29 Å and 2 Ag at 2.55 Å.", "These energies put the crystal 3 meV per atom above its competing phases of other formulas, which is within the functional's error, so it is taken as level with them, which narrows the chemical potentials' range or fixes them.", "At a charge of 0 the defect can capture an electron from the conduction-band bottom, which frees 1.40 eV. Its luminescence isn't settled, since its level (0/−1) turns on whether one of its orbitals moves with a band edge, which is in doubt, so these numbers are only for information. The atoms then move, by 3.4 amu^½ Å in mass-weighted distance, and give 0.15 eV to phonons, so the emission peaks at 1.25 eV. Of that relaxation, 0.08 eV is the correction for the cell's size, mostly for the ions' polarisation beyond it. The motion and its forces are only those within the cell. They relax too little within the cell for the phonons' energy to be told from noise, but by a classical estimate the band is 0.21 eV wide at half its height at 300 K. As it came, that energy is 36 meV, for a Huang–Rhys factor of 4.1, which is only for information. The two states' parabolas cross 2.7 eV up, which is the classical barrier to capture without light. Any error in HSE06's gap passes into these energies.", "These further numbers aren't settled. At a charge of 0 the search for a trapped hole found one that is bound by 0.54 eV, but only 24% of it lies on its leading atom. The distortion that traps the hole costs 0.22 eV, so that its light would peak at 1.28 eV.", "These numbers aren't settled, and are only for information. With the Fermi level at the valence-band top, the formation energy came out at 3.50 eV at a charge of +1 and 2.79 eV at 0. Counted from the valence-band top, the runs put the level (0/−1) at 0.63 eV."]}, "run_times": {"this_property": ["Our DFT code, r²SCAN single point (8 atoms, 60 k-points): 12 s on 4 vCPUs (AMD EPYC).", "Our DFT code, HSE06 single point with band energies (8 atoms, 100 k-points, bands at 3 k-points): 99 s on 16 vCPUs (AMD EPYC).", "Our DFT code, r²SCAN single point with band energies (8 atoms, 5×5×5 k-mesh, bands at 4 k-points): 16 s on 4 vCPUs (AMD EPYC).", "Our DFT code, r²SCAN DFPT Γ-point phonons, permittivity and Born charges with their ground state (8 atoms, 128 k-points, 726-point k-mesh for the density and further k-points of its own for the field's response): 2.3 min on 16 vCPUs (AMD EPYC).", "pydefect, finite-size charge corrections, 14 runs: 2 to 4 s each on 4 vCPUs (AMD EPYC), summing to 41 s.", "Its runs, timed or not, include those on the perfect crystal, and any on an element, but not those behind its hull of competing phases."]}}